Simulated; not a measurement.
{"formula": "CaInTaO5", "space_group": "C2/c", "property": "lattice thermal conductivity", "of": {"temperature_K": 300}, "method": {"name": "harmonic phonons by finite displacements in r²SCAN", "program": "Our DFT code for the forces and phonopy 4.13 for the interpolation, with our own scripts for the force constants and sums", "known_error": "In our tests of r²SCAN, 11 of 136 crystals with a measured structure had an imaginary mode, and in 7 crystals whose lowest mode was at 20i to 73i cm⁻¹, VASP's lay within 9 cm⁻¹ of it."}, "notes": ["The values leave out spin–orbit coupling.", "The remaining notes are on the crystal's structure and ground state.", "In a wide-gap oxide of Ti, V, Nb, Ta, Mo or W, the gap in r²SCAN is typically 0 to 15% below the measured edge of absorption, by our tests."], "caution": "Some of these results are doubtful; see the notes after them.", "structure": {"cell": {"a": 7.721, "b": 9.151, "c": 7.776, "beta": 118.78}, "sites": [["Ca", "4e", 0, 0.3053, 0.25], ["In", "4e", 0, 0.6631, 0.25], ["Ta", "4a", 0, 0, 0], ["O", "4e", 0, 0.0415, 0.25], ["O", "8f", 0.0147, 0.2172, 0.5367], ["O", "8f", 0.2091, 0.4977, 0.8631]], "relaxed_in": "r²SCAN", "starting_structure": "a calculated one from the Open Quantum Materials Database"}, "values": {"conductivity_W_per_m_K": null}, "ground_state": {"method": "r²SCAN", "program": "our DFT code", "energy_above_hull_meV_per_atom": 126, "magnetic_order": "none"}, "notes_on_the_results": {"notes": ["No conductivity was calculated, since the Boltzmann equation needs every phonon to be real.", "There are imaginary modes at 5 of the 6 wavevectors that were calculated. The lowest calculated mode is 90i cm⁻¹ at Γ. It has 48% of its kinetic energy on O, 26% on In and 25% on Ca. O moves furthest. So the crystal would distort at 0 K, unless zero-point motion prevents it. Heat can make such a structure stable, which harmonic phonons can't show.", "The remaining notes are on the crystal's structure and ground state.", "The crystal's relaxation moved far from the starting structure."]}, "run_times": {"this_property": ["Our DFT code, r²SCAN single point, 31 runs (16 atoms, 72 k-points): 15 to 79 s each on 4 vCPUs, summing to 14 min.", "Our DFT code, r²SCAN single point, 91 runs (32 atoms, 36 k-points): 10 to 64 s each on 16 vCPUs, summing to 24 min.", "Our DFT code, r²SCAN DFPT permittivity and Born charges with their ground state (16 atoms, 36 k-points, further k-points of its own for the field's response): 17 s on 16 vCPUs (AMD EPYC).", "phonopy, phonon spectrum and thermal properties from given force constants (16 atoms): 6 s on 4 vCPUs (AMD EPYC).", "phonopy, phonon density of states from given force constants (16 atoms): 3 s on 4 vCPUs (AMD EPYC).", "Together these used 7.5 vCPU-hours."]}}